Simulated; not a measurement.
{"formula": "AlPS4", "space_group": "P-42c", "property": "point defect", "of": {"defect": "Mg on Al's site"}, "method": {"name": "DD-RSH-CAM supercell at one k-point, with the atoms held where r²SCAN+rVV10 left them after a search in PBEsol, and corrected for its size", "program": "VASP 6.6.1, with our DFT code for the band gap and the permittivities, and pydefect 0.10.1 for the correction", "known_error": "Four deep acceptors' levels were 0.4 to 1.2 eV deeper than measured."}, "notes": ["Charges from +1 to −1 were calculated, in a supercell of 48 atoms whose images lie 11.4 Å apart. There, at one mean-value k-point, away from Γ, VASP relaxed nine defect structures with PBEsol, and then, with r²SCAN+rVV10, the best at each charge that the defect held. A relaxation stops, often at its first step in the second functional, once it is predicted to gain under 4 meV more in the first or 8 meV in the second, and that gain is counted. One that runs out of steps may have up to 50 meV left. The size correction (after Kumagai and Oba) uses a static permittivity of 4.8 to 5.8 by axis.", "VASP then ran DD-RSH-CAM on four of the defect's structures and on the perfect cell, with the atoms held. Those are the states that were stable in r²SCAN or might become so, and the hybrid hasn't tested any other charge. The valence-band top is the perfect cell's highest level, moved by r²SCAN's step from its k-point to the true top, and the gap of 4.7 eV is DD-RSH-CAM's by our DFT code. DD-RSH-CAM's share of exact exchange falls from 100% at short range to 24% at long range, which is the inverse of the crystal's electronic permittivity, and is half way between at 0.4 Å.", "This Mg has no valence electron left to give once the defect's charge is −1, so at +1 the further holes are on the host's atoms, some of which may have formed a new bond. Only the nearest neighbours are listed, so longer bonds may be left out.", "The remaining notes are on the crystal's structure and ground state.", "The gap in r²SCAN+rVV10 is typically 20 to 30% too narrow, by our tests."], "caution": "Some of these results are doubtful; see the notes after them.", "structure": {"cell": {"a": 5.678, "c": 8.967}, "sites": [["Al", "2a", 0, 0, 0.25], ["P", "2b", 0.5, 0, 0.25], ["S", "8n", 0.2042, 0.2764, 0.6235]], "relaxed_in": "r²SCAN+rVV10", "starting_structure": "a calculated one from the Materials Project"}, "values": {"host_band_gap_eV": 4.74, "stable_charges": [1, 0, -1], "transition_levels": [{"charges": "+1/0", "above_valence_band_eV": 0.91, "below_conduction_band_eV": 3.84}, {"charges": "0/-1", "above_valence_band_eV": 1.19, "below_conduction_band_eV": 3.55}]}, "ground_state": {"method": "r²SCAN+rVV10", "program": "our DFT code", "energy_above_hull_meV_per_atom": 0, "magnetic_order": "none"}, "notes_on_the_results": {"notes": ["As the Fermi level rises through the gap, the defect's charge goes from +1 to 0, then −1. (+1/0) lies 0.91 eV above the valence-band top and 3.84 eV below the conduction-band bottom. (0/−1) lies 1.19 eV above the valence-band top and 3.55 eV below the conduction-band bottom.", "Counting from the valence-band top, the study from r²SCAN+rVV10's energies, in HSE06's gap of 3.7 eV, has (+1/0) unsettled at 0.01 eV; (0/−1) at 1.19 eV. That puts (0/−1) 2.53 eV below HSE06's conduction-band bottom. That study's energy at a charge of 0 isn't plain r²SCAN's, whose self-interaction tends to spread a carrier. The trapped hole's energy is taken from its orbital, as calculated in the same structure without that carrier.", "At a charge of −1, it has 4 S at 2.40 Å and 2 P at 2.86 Å, where Al had 4 S at 2.26 Å and 2 P at 2.84 Å. At a charge of 0, with one unpaired electron and 83% of the atoms' spin on two S, it has 4 S at 2.38 to 2.54 Å and 1 P at 2.89 Å, where Al had 4 S at 2.26 Å and 1 P at 2.84 Å, and lies 0.6 Å off the site. At a charge of +1, it has 6 S at 2.46 to 2.73 Å, where Al had 4 S at 2.26 Å, and lies 1.7 Å off the site, and 2 S atoms have moved 0.9 to 1.0 Å towards the defect's site.", "With self-interaction taken out, the study in r²SCAN traps a hole 1.19 eV from the valence-band top, at a charge of 0. Methods can differ by half an eV or more on such a carrier, even on one structure."]}, "run_times": {"this_property": ["Our DFT code, r²SCAN DFPT permittivity and Born charges with their ground state (12 atoms, 36 k-points, further k-points of its own for the field's response): 9 s on 16 vCPUs (Intel Xeon).", "Our DFT code, RPA@r²SCAN dielectric matrix at one q-point with its ground state (12 atoms, 2 k-points, 1,206 empty bands, 150 eV screening cutoff): 31 s on 16 vCPUs (AMD EPYC).", "Our DFT code, DD-RSH-CAM single point (12 atoms, 32 k-points): 26 s on 16 vCPUs (AMD EPYC).", "Our DFT code, DD-RSH-CAM's screened stand-in single point with band energies (12 atoms, 32 k-points, bands at 2 k-points): 49 s on 16 vCPUs (AMD EPYC).", "Our DFT code, r²SCAN single point, 2 runs (12 atoms): 7 s (36 k-points) and 13 s (150 k-points) on 4 vCPUs (AMD EPYC).", "Our DFT code, r²SCAN single point with band energies, 4 runs (12 atoms): from 8 s (64 k-points, bands at 4 k-points) to 15 s (36 k-points, bands at 44 k-points) on 4 vCPUs (AMD EPYC), summing to 43 s.", "Our DFT code, HSE06 single point with band energies (12 atoms, 32 k-points, bands at 2 k-points): 41 s on 16 vCPUs (AMD EPYC).", "Our DFT code, r²SCAN DFPT Γ-point phonons, permittivity and Born charges with their ground state (12 atoms, 36 k-points, further k-points of its own for the field's response): 16 s on 16 vCPUs (AMD EPYC).", "pydefect, finite-size charge corrections, 18 runs: 2 to 4 s each on 4 vCPUs, summing to 54 s.", "Its runs, timed or not, include those on the perfect crystal, and the semilocal search for the defect's structures."]}}